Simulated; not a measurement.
{"formula": "Sr4Ca3Au2", "space_group": "C2/m", "property": "Bader charges", "method": {"name": "r²SCAN, with Bader's analysis of the density", "program": "our DFT code", "known_error": "In our tests on over 100 crystals, our DFT code's and VASP's mean charges of an element differed by 0.01 e in the median, and by about 0.3 e at most, in perchlorates, where our DFT code's match a calculation with all the electrons."}, "notes": ["Sites are numbered by element in the order of the structure's list, and are given only where an element's atoms differ by 0.05 e or more.", "A Bader charge is not an oxidation state: in a salt it's usually smaller, and in an alloy it also counts how the atoms share the space.", "Our own script averages the atoms' charges, and gives any maximum of the density on a bond between two like atoms of a non-metal or metalloid to those atoms.", "The values leave out spin–orbit coupling."], "caution": "Some of these results are doubtful; see the notes after them.", "structure": {"cell": {"a": 18.47, "b": 4.223, "c": 10.13, "beta": 114.69}, "sites": [["Sr", "4i", 0.2288, 0, 0.1442], ["Sr", "4i", 0.3722, 0, 0.6135], ["Ca", "2a", 0, 0, 0], ["Ca", "4i", 0.0725, 0, 0.6995], ["Au", "4i", 0.3942, 0, 0.0711]], "relaxed_in": "r²SCAN", "starting_structure": "a calculated one from the Alexandria database"}, "values": {"mean_charges_e": null}, "ground_state": {"method": "r²SCAN", "program": "our DFT code", "energy_above_hull_meV_per_atom": 27, "magnetic_order": "none"}, "notes_on_the_results": {"notes": ["A run for this analysis departs from the ground state's: a moment differs by 0.26 μB. So one of the two isn't converged, or they are in different states. For that reason its figures, which follow, don't count as the crystal's values.", "Bader charges, in e, as each element's mean: Sr +0.87, Ca +0.44 and Au −2.39.", "Where an element's atoms differ, their charges by site are: Sr1 +0.96, Sr2 +0.78, Ca1 +1.14 and Ca2 +0.09.", "The atoms' regions have mean volumes, in Å³, of: Sr 34.7, Ca 37.0 and Au 54.5.", "The remaining notes are on the crystal's structure and ground state.", "No moments are counted, by the atomic spheres and the net moment, but the run that gives the ground state's energy is spin-polarised, which the real crystal may not be. Its spin density's absolute value adds up to 0.24 μB per atom. Other results here may be for a state without spin."]}, "run_times": {"this_property": ["Our DFT code, r²SCAN single point with Bader charges, 2 runs (9 atoms, 240 k-points, spin-polarised): 1.7 to 3.8 min each on 16 vCPUs (AMD EPYC)."]}}